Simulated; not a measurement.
{"defect": "a dangling bond on Si, backed by three Si", "passivant": "O", "place": "0.6 Å into the Si from interface 1, the upper (001) face of Si under HfO₂", "stack": "HfO₂ on Si(001)", "series": ["one dangling bond's passivants (at H111, a dangling bond on Si, backed by three Si) in a stack of HfO₂ on Si(001), by the passivant", "O on the dangling bonds in a stack of HfO₂ on Si(001)"], "model": "The clean cell has 237 atoms and is 10.9 × 10.9 Å in the plane. It repeats 17 Å of Si and 14 Å of amorphous HfO₂, with no vacuum. The cell is a periodic stack of 17 Å of Si(001), at its own r²SCAN lattice in the plane, and 14 Å of amorphous HfO₂, of about 10.0 g/cm³. The channel's two faces have 24 Si–O and 4 Si–H bonds, and 2 Si–Si between their own atoms. The film has just enough oxygen to close every shell. The learned potentials NEP89 and PET-MAD melted the film and cooled it over about 160 ps, with restraints that kept the faces' chosen bonds, the layers and a small dipole, and kept it from crystallising. It was chosen from several such quenches for a clean gap and a weak field in the channel, in r²SCAN. r²SCAN made and undid 24 defects in it, to let it settle, and relaxed its atoms and its period. A real interface has many local structures, and this is only one model.", "method": "Plane-wave PAW DFT in our DFT code, with waves that fade out about a cutoff of 510 eV and end at 561, the one k-point (¼, ¼, ¼) and 0.01 eV of Gaussian smearing. The meta-GGA r²SCAN and the screened hybrid HSE06 each relaxed all the atoms, at a fixed lattice. The learned potential PET-MAD, which knows no charge, relaxed 12 starts of the bare defect and 42 with the passivant, and proposed their forms. Rough neutral single points, and then the relaxed states' orbitals, suggested which charges could be stable with the Fermi level between about -1.6 and 2.7 eV on HSE06's scale below. No charge past ±4 was tried, nor past ±2 in a cell that differs from the clean one only by an O atom or an added H. r²SCAN relaxed the likeliest forms, and any that were built by rule, with the charge +1, 0 or −1 when bare and 0 or −1 with the passivant. In each charge that the passivated one held, it also relaxed any new form among the lowest two that another learned potential found from those forms and 32 or more distortions. For the passivated defect that search had two rounds, whose starts and forms are counted together, repeats included. The second had more and other distortions, and handed up to twice as many forms to r²SCAN. HSE06 relaxed the lowest of them, and further starts. Each charge's lowest state was then solved again with a free spin and a search for lower electronic states. A charge counts only if it stays at the defect, and its periodic images are removed by this study's own solution of Komsa and Pasquarello's model for layered dielectrics. The single points are only of the charges that HSE06 holds. So small a cell can't show a shallow level. A layer's band edges are calculated apart, in the same functional on a k-mesh, and lined up by the potential at its inner atoms. They are the bulk material's, and lack a thin layer's confinement, though a monolayer's are those of the lone sheet. A crystal's have r²SCAN's shift from spin–orbit coupling, which nothing else has, and a glass's lie in the tails of its bands. No energy has vibrations or temperature.", "known_errors": "Against 10 measured activation energies of H₂'s reaction with dangling bonds and of the H's loss, with zero-point terms, HSE06 was 0.35 eV off on average (16% of their size). That missed our marks, but beat predicting no change between like cases. The others' mean misses were: HISS 0.36 eV (17%), r²SCAN 0.39 eV (18%). At the Si and Ge of a channel, its barriers counted from H₂ in the gas were on average 0.33 eV too low (21%), and its energies to free an H atom 0.48 eV too high (18%). Some of the measured barriers count from H₂ dissolved in the oxide, which could move that first error by 0.1 eV (6%) either way. Those are all in Si, SiGe, SiC or SiO₂, and no other material's, passivant's or step's energy was checked. r²SCAN's anharmonic X–H stretches were on average 2.6% from 12 measured ones, some of them on free surfaces. That failed our check, as it did no better between like cases than predicting no change. Against 10 measured levels of dangling bonds at Si and SiC under SiO₂, HSE06 was 0.58 eV off on average (28% of the gap). That failed our check, as it did no better between like cases than predicting no change. On Si its +1/0 levels were on average 0.31 eV too low (28%), and its 0/−1 levels 0.13 eV too high (12%). On SiC those of a C adatom over a second-layer C, which may not be the measured centre, were 2.01 eV too high (62%). Against 46 measured levels of main-group defects in bulk crystals, placed in the middle of such stacks' channels, HSE06 gave a value for 43, and was 0.13 eV off on average (7% of the gap). That missed our marks, but beat predicting no change between like cases. Against 24 measured levels of transition metals placed likewise, HSE06 was 0.18 eV off on average (13% of the gap). That passed our check. Against 9 measured levels in insulators, which are less surely assigned, HSE06 gave a value for 7, and was 0.54 eV off on average (8% of the insulator's calculated gap), mostly too low. That missed our marks, but beat predicting no change between like cases. Against 36 measured valence offsets at insulators, HSE06 was 0.73 eV off on average (36% of their size), mostly too low. That missed our marks, but beat predicting no change between like cases. HSE06's isotropic hyperfine couplings were a median of 22% from 9 measured ones. That missed our marks, but beat predicting no change between like cases. This stack's HSE06 barrier for holes from Si into amorphous HfO₂, as a mean over its interfaces, is 0.20 eV (8%) under the median of 6 laboratories' measurements, which span 0.6 eV. This stack's HSE06 barrier for electrons from the valence edge of Si into amorphous HfO₂, as a mean over its interfaces, is 0.07 eV (2%) under one laboratory's measurement. A 4×4 k-mesh moved r²SCAN's formation energies of seven defects by up to 0.03 eV (about 1%) in a stack on Si that is 12 Å wide, and a Si vacancy's by 0.18 eV (about 5%) in one of 11 Å. The search for forms had one round unless the method says two, and it can miss a lower one, above all in a glass. After one round, a harder search put some charge over 0.1 eV lower in r²SCAN in 18 of 70 random defects, by 0.55 eV on average (19% of those formation energies) and up to 1.3. After two, a third round did so in 8 of 50 others, by 0.47 eV on average (23% of those formation energies) and up to 1.0. A state with fewer than two unpaired electrons had our DFT code's light search for lower electronic states, and its standard one lowered none of 180 such states. In 139 defects, VASP's r²SCAN levels on the same structures differed by 0.02 eV on average (0.8% of the first layer's HSE06 gap). In 73 cases drawn at random, a wider search from another seed found a passivated form over 0.1 eV lower in r²SCAN for 21, by up to 3.44 eV (74% of its binding energy). In 69 cases, VASP's r²SCAN binding energy on the same structures differed by 0.03 eV on average (0.5%).", "notes": ["The stack was built round an H atom at this site, so a larger passivant may have less room than one that was there as the insulator grew.", "In each charge the search preferred forms in which the passivant stays as a cap on that atom. One with other bonds can be lower.", "In HSE06 the passivant isn't only a cap, as it also bonds to other atoms: in charge −1, Hf224. Such a charge's energies aren't those of one bond.", "Bare: In r²SCAN charge +1 lies 0.39 eV lower, by its relaxation alone, once the defect has moved to a site nearby, which isn't counted here.", "With the passivant: None of the other charges that were tried gave HSE06 a deep level in that range. This cell can't show a shallow level.", "With the passivant: The defect may have further levels in its own layer's wider gap, since a charge whose orbital lies in the bands of Si can't be kept on it here."], "conventions": "Edges, levels and orbitals count from each functional's own valence edge of Si, where that layer comes nearest to the bare defect. A built-in field makes that edge vary with depth, which moves any energy that changes the charge. A binding energy is what it takes to remove the passivant, and a reaction energy is negative where passivation gives energy off. An energy at an edge or at mid-gap has the Fermi level there in Si, and each defect in its lowest held charge. Atoms keep their numbers in the clean stack, added ones follow those, and z runs across the layers. Each near atom is at its periodic image nearest the defect, so a bond may cross the cell's edge. An IAO charge is an atom's charge in our DFT code's intrinsic atomic orbitals.", "band_edges_eV": {"HSE06": {"Si": {"valence": 0.0, "conduction": 1.13}, "amorphous HfO₂": {"valence": -2.18, "conduction": 3.38}}, "HISS": {"Si": {"valence": 0.0, "conduction": 1.41}, "amorphous HfO₂": {"valence": -2.5, "conduction": 3.86}}, "TASK": {"Si": {"valence": 0.0, "conduction": 1.0}, "amorphous HfO₂": {"valence": -1.91, "conduction": 3.41}}, "r²SCAN": {"Si": {"valence": 0.0, "conduction": 0.76}, "amorphous HfO₂": {"valence": -1.67, "conduction": 2.78}}, "G₀W₀ from HSE06, in the bulk crystal, on HSE06's scale, with no like correction to the defect's levels": {"known_error": "G₀W₀'s edges aren't shown to be better than the hybrids'. It has no vertex terms or vibrations, its gap of Si is 1.41 eV, or 26% over the 1.12 measured at room temperature, and a start from r²SCAN made seven crystals' gaps 6 to 15% narrower.", "Si": {"valence": -0.55, "conduction": 0.86}}}, "binding_energy_eV": {"against a free O atom": {"with both in charge −1": {"HSE06": 6.29, "HISS": 6.45, "r²SCAN": 6.61}, "at the valence edge": {"HSE06": 5.38, "HISS": 5.09, "r²SCAN": 5.98}, "at mid-gap": {"HSE06": 6.0, "HISS": 5.96, "r²SCAN": 6.36}, "at the conduction edge": {"HSE06": 6.29, "HISS": 6.45, "r²SCAN": 6.61}}}, "reaction_energy_at_mid-gap_eV": {"exchanging atoms with O₂ molecules": {"HSE06": -3.28, "HISS": -3.43, "r²SCAN": -3.54}, "from H₂O, giving off H₂": {"HSE06": -0.67, "HISS": -0.67, "r²SCAN": -1.05}}, "effect on the gap of Si": {"bare, it has a deep level in the gap; with the passivant, it has the charge −1 across the gap, as a fixed charge or an ionised acceptor": ["HSE06", "HISS", "r²SCAN"]}, "lowest_held_charges_as_the_Fermi_level_rises_through_that_gap": {"bare": {"HSE06": ["+1", "0", "−1"], "HISS": ["+1", "0", "−1"], "TASK": ["0", "−1"], "r²SCAN": ["0", "−1"]}, "passivated": {"HSE06": ["−1"], "HISS": ["−1"], "r²SCAN": ["−1"]}}, "charge_transition_levels_eV": {"bare": {"+1/0": {"HSE06": 0.05, "HISS": 0.17, "TASK": -0.21, "r²SCAN": -0.2}, "0/−1": {"HSE06": 0.85, "HISS": 1.19, "TASK": 0.73, "r²SCAN": 0.62}}, "passivated": "No deep level was found."}, "agreement_of_the_functionals": {"spread_of_the_binding_energy_at_mid-gap": "0.40 eV, or 7% of HSE06's binding energy", "all_give_the_reaction_with_the_elements_one_sign": true, "all_give_one_effect_on_the_gap": true}, "bare_at_mid-gap_in_HSE06": [{"charge": "0", "net_spin_moment_mu_B": 1, "atoms": [{"atom": "Si100", "bonds_angstrom": {"Si91": 2.335, "Si92": 2.346, "Si99": 2.398}, "bond_angles_degrees": [109.0, 109.1, 112.7], "iao_charge": -0.06, "iao_charge_in_the_clean_stack": 0.05}], "largest_move_of_a_host_atom_angstrom": {"within 5 Å": 0.07, "beyond": 0.04}, "hirshfeld_spins": {"Si100": 0.55}, "hyperfine_couplings_MHz": [{"atom": "Si100", "isotope": "Si-29", "isotropic": -261.6, "principal_values": [-398.8, -193.5, -192.5]}, {"atom": "Si83", "isotope": "Si-29", "isotropic": -50.0, "principal_values": [-55.9, -47.8, -46.2]}, {"atom": "Si84", "isotope": "Si-29", "isotropic": -47.3, "principal_values": [-51.9, -46.0, -44.1]}, {"atom": "Si99", "isotope": "Si-29", "isotropic": -8.1, "principal_values": [-16.4, -4.9, -3.0]}], "localised_orbitals": [{"eV": -0.22, "spin": "up", "filling": 1.0, "share_on_the_near_atoms": 0.42, "largest_shares": {"Si100": 0.2, "Si83": 0.03}}, {"eV": 1.2, "spin": "down", "filling": 0.0, "share_on_the_near_atoms": 0.69, "largest_shares": {"Si100": 0.35, "Si99": 0.05}}], "included_correction_for_periodic_images_eV": 0.0}], "passivated_in_HSE06": [{"charge": "−1", "net_spin_moment_mu_B": 0, "atoms": [{"atom": "O238", "bonds_angstrom": {"Si100": 1.598, "Hf224": 2.083}, "bond_angles_degrees": [162.0], "iao_charge": -0.87}, {"atom": "Si100", "bonds_angstrom": {"O238": 1.598, "Si91": 2.325, "Si92": 2.382, "Si99": 2.527}, "bond_angles_degrees": [97.1, 99.5, 102.3, 113.0, 115.7, 128.6], "iao_charge": 0.6, "iao_charge_in_the_clean_stack": 0.05}, {"atom": "O123", "bonds_angstrom": {"Si5": 1.631, "Hf169": 2.047}, "bond_angles_degrees": [139.6], "iao_charge": -0.87, "iao_charge_in_the_clean_stack": -0.88}, {"atom": "Hf211", "bonds_angstrom": {"O184": 1.98, "O181": 1.987, "O175": 2.048, "O131": 2.06, "O202": 2.081}, "iao_charge": 1.53, "iao_charge_in_the_clean_stack": 1.56}], "new_bonds_angstrom": {"Si100–O238": 1.6, "Hf224–O238": 2.08}, "broken_bonds_angstrom": {"O123–Hf211": 3.1}, "largest_move_of_a_host_atom_angstrom": {"within 5 Å": 0.37, "beyond": 0.39}, "included_correction_for_periodic_images_eV": 0.02, "near_atoms_angstrom": {"Si100": [-0.21, -0.52, -0.57], "O238": [0.21, 0.52, 0.57], "Si91": [-1.27, 1.01, -1.96], "Si92": [1.58, -1.66, -1.64], "Hf224": [1.15, 1.37, 2.23], "O192": [1.56, -0.74, 2.32], "Si99": [-1.89, -2.4, -0.46], "O164": [-0.84, 1.91, 2.38], "O112": [2.78, 1.47, 0.71], "Si97": [-2.94, 2.17, -0.76], "O110": [-2.34, -2.93, 1.0], "O108": [-2.68, 2.87, 0.7], "Hf154": [3.6, -0.47, 1.75], "Si101": [3.22, 2.44, -0.54], "Si83": [-2.58, -0.28, -3.37], "Si84": [0.29, -2.96, -3.17], "Si96": [-3.71, -1.64, -1.84], "O150": [0.52, 1.51, 4.29], "O226": [1.86, 3.4, 2.64], "O184": [0.65, 0.93, 9.4], "O131": [2.03, 2.73, 10.61], "Hf211": [0.65, 1.38, 11.32], "O175": [-1.01, 2.57, 11.22], "O202": [-0.78, -0.1, 11.63], "O181": [2.04, 0.2, 12.12], "Hf169": [3.2, 3.55, 11.95], "O123": [2.32, 2.67, 13.59], "Si5": [2.75, 1.84, 14.93]}}], "charges_tried_and_not_held_with_the_passivant": {"HSE06": {"0": "a hole lay in the stack's own filled states, wholly or in part"}, "r²SCAN": {"0": "a hole lay in the stack's own filled states, wholly or in part"}}, "run_times": ["r²SCAN relaxation in our DFT code, 15 runs (236 to 237 atoms): 114 to 680 s each on 16 vCPUs (AMD EPYC, Intel Xeon, Intel Xeon 6975P-C).", "search of the defect's forms with the learned potential PET-MAD, 3 runs (236 to 237 atoms): 147 to 376 s each on 16 vCPUs (AMD EPYC).", "r²SCAN single point with a search for lower states in our DFT code, 5 runs (236 to 237 atoms): 243 to 712 s each on 16 vCPUs (AMD EPYC).", "r²SCAN rough single points on the proposed forms in our DFT code, 3 runs (236 to 237 atoms): 70 to 102 s each on 16 vCPUs (AMD EPYC, Intel Xeon).", "HSE06 relaxation in our DFT code, 2 runs (237 atoms): 712 to 876 s each on 16 vCPUs (AMD EPYC).", "HSE06 single point with a search for lower states in our DFT code, 2 runs (237 atoms): 1,194 to 1,280 s each on 32 vCPUs (AMD EPYC).", "HSE06 relaxation in our DFT code, 3 runs (236 atoms): 21 to 43 s each on one H200.", "HSE06 single point with a search for lower states in our DFT code, 3 runs (236 atoms): 56 to 67 s each on one H200.", "HISS single point with a search for lower states in our DFT code, 3 runs (236 atoms): 71 to 94 s each on one H200.", "HISS single point with a search for lower states in our DFT code, 2 runs (237 atoms): 1,365 to 2,111 s each on 32 vCPUs (AMD EPYC, Intel Xeon).", "TASK single point with a search for lower states in our DFT code, 4 runs (236 to 237 atoms): 240 to 471 s each on 16 vCPUs (AMD EPYC).", "relaxations with a learned potential, and not DFT, 2 runs (237 atoms): 5 to 7 s each on one shared H100.", "HSE06 relaxation in our DFT code (237 atoms): 1,088 s on 32 vCPUs (AMD EPYC)."]}